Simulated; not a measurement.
{"formula": "TiS", "space_group": "P-6m2", "property": "Seebeck coefficient against doping and temperature", "of": {"carriers": "holes"}, "method": {"name": "Boltzmann equation at a constant relaxation time, on HSE06's bands with spin–orbit coupling, as our own script fitted them to its levels and r²SCAN's", "program": "The DFT code and BoltzTraP2 26.3.1", "known_error": "In our tests on five undoped semimetals at 300 K, it had the wrong sign in two, and missed the measured coefficients by 8 to 79 μV/K, while it gave another, Fe₂VAl, a false gap of about 1 eV. Our only test on a doped crystal whose bands overlap by over 0.1 eV in r²SCAN was Cu₃SbSe₄, which is really a semiconductor, and there it missed measured coefficients by up to 370 μV/K."}, "notes": ["BoltzTraP2 interpolated the bands from 383 k-points that symmetry leaves distinct, and misses further points near the edges by about 7 meV.", "Each mass is that of one parabolic band with as many holes and the same conductivity or Seebeck coefficient. Those are of the holes alone, and count the undoped crystal's own among them.", "The values without an axis are for grains of all orientations side by side.", "While one sign of carrier conducts, the coefficient depends on how the relaxation time changes with energy, and not on its length. The second set of values has scattering in proportion to the density of states, which in doped crystals missed measurements by more, nearly always falling short, and sometimes had the wrong sign. Among undoped semimetals it had the measured sign in CoSi, NbP, NbAs and TaAs, but on r²SCAN's bands not in Fe₂VAl.", "Doping only moves the Fermi level in the static crystal's bands, which is crude at 10²¹ per cm³. Phonon drag and polarons are left out, and whether the crystal can be so doped or so heated isn't calculated."], "caution": "Some of these results are doubtful; see the notes after them.", "structure": {"cell": {"a": 3.266, "c": 3.212}, "sites": [["Ti", "1a", 0, 0, 0], ["S", "1d", "1/3", "2/3", 0.5]], "relaxed_in": "r²SCAN", "starting_structure": "a calculated one from the Materials Project"}, "values": {"net_doping_per_cm3": [1e+18, 1e+19, 1e+20, 1e+21], "seebeck_coefficient_microvolt_per_K": {"300 K": [6, 6, 9, 28], "600 K": [21, 21, 25, 48], "900 K": [32, 32, 37, 61]}, "seebeck_coefficient_with_scattering_by_density_of_states_microvolt_per_K": {"300 K": [23, 24, 31, 5], "600 K": [39, 39, 40, 19], "900 K": [41, 42, 42, 29]}, "seebeck_coefficient_by_axis_microvolt_per_K": {"a": {"300 K": [5, 6, 9, 34], "600 K": [23, 23, 28, 56], "900 K": [37, 38, 43, 71]}, "c": {"300 K": [8, 8, 10, 15], "600 K": [16, 16, 19, 27], "900 K": [19, 20, 22, 36]}}, "conductivity_over_relaxation_time_1e18_per_ohm_m_s": {"300 K": [37, 37, 37, 61], "600 K": [40, 40, 41, 61], "900 K": [45, 45, 46, 63]}, "conductivity_over_relaxation_time_by_axis_1e18_per_ohm_m_s": {"a": {"300 K": [37, 37, 37, 65], "600 K": [40, 41, 41, 66], "900 K": [46, 46, 48, 69]}, "c": {"300 K": [37, 37, 38, 52], "600 K": [39, 39, 40, 52], "900 K": [42, 42, 42, 52]}}, "undoped_seebeck_coefficient_microvolt_per_K": {"300 K": 6, "600 K": 21, "900 K": 32}, "undoped_seebeck_coefficient_with_scattering_by_density_of_states_microvolt_per_K": {"300 K": 23, "600 K": 39, "900 K": 41}, "undoped_seebeck_coefficient_by_axis_microvolt_per_K": {"a": {"300 K": 5, "600 K": 23, "900 K": 37}, "c": {"300 K": 8, "600 K": 16, "900 K": 19}}, "undoped_conductivity_over_relaxation_time_1e18_per_ohm_m_s": {"300 K": 37, "600 K": 40, "900 K": 45}, "undoped_conductivity_over_relaxation_time_by_axis_1e18_per_ohm_m_s": {"a": {"300 K": 37, "600 K": 40, "900 K": 46}, "c": {"300 K": 37, "600 K": 39, "900 K": 42}}, "undoped_carriers_of_each_sign_per_cm3": {"300 K": 3.2e+20, "600 K": 3.8e+20, "900 K": 4.8e+20}, "fermi_level_below_the_valence_band_top_eV": {"300 K": [0.38, 0.38, 0.4, 0.55], "600 K": [0.39, 0.39, 0.4, 0.55], "900 K": [0.39, 0.39, 0.41, 0.54]}, "conductivity_mass_in_electron_masses": {"300 K": [0.3, 0.3, 0.31, 0.47], "600 K": [0.33, 0.33, 0.34, 0.48], "900 K": [0.38, 0.38, 0.39, 0.51]}, "seebeck_mass_in_electron_masses": {"300 K": [0.46, 0.46, 0.49, 0.96], "600 K": [0.55, 0.55, 0.58, 0.91], "900 K": [0.65, 0.65, 0.67, 0.91]}, "highest_power_factor_over_relaxation_time_1e10_W_per_m_K2_s": {"300 K": 4.9, "600 K": 14, "900 K": 24}, "doping_at_that_power_factor_per_cm3": {"300 K": 1e+21, "600 K": 1e+21, "900 K": 1e+21}, "seebeck_coefficient_at_that_power_factor_microvolt_per_K": {"300 K": 28, "600 K": 48, "900 K": 61}, "overlap_of_these_bands_eV": 0.45}, "ground_state": {"method": "r²SCAN", "program": "dft", "energy_above_hull_meV_per_atom": 0, "magnetic_order": "none"}, "notes_on_the_results": {"notes": ["The bands are r²SCAN's, corrected by a fit to HSE06's own levels at 120 k-points. Near the edges the fit misses a point that is left out of it by about 28 meV, on average.", "The bands have an overlap of 0.45 eV, against an overlap of 0.28 eV in r²SCAN with spin–orbit coupling. A narrow gap or an overlap can change much with the method, and these results with it.", "Within 0.3 eV of their top, the valence bands have maxima at K (2 valleys, with one spin), at K (2 valleys, with one spin, 0.05 eV lower), at a point near k = (0, 0, 0.27) (2 valleys, with one spin, 0.12 eV lower) and at a point near k = (0, 0, 0.27) (2 valleys, with one spin, 0.17 eV lower). Here k is in the reciprocal axes of the conventional cell. Near the valence band's top the fit misses one of HSE06's own levels by 48 meV, so a valley there may be only the fit's, and the holes' masses and coefficients may be well off. Valleys with a barrier of under 15 meV between them count as one. Where the coupling parts the spins, a valley that is named for a point may lie beside it.", "If the real crystal has a gap, even HSE06 may leave it too narrow or closed, since the structure was relaxed without one, which can move the bonds that set it.", "The undoped crystal's own electrons and holes change the coefficient by 10 μV/K or more up to 10²⁰ per cm³ at 300 K, up to 10²⁰ at 600 K and up to 10²¹ at 900 K, and the second set's often at heavier doping and lower temperature too. Those values hang on the overlap, and on giving electrons and holes the same relaxation time.", "The undoped values hang on the overlap, and the coefficient above all on the assumption that electrons and holes have the same relaxation time.", "The highest power factor is sought among the dopings of 10¹⁷ to 10²¹ per cm³ that give the coefficient the carriers' own sign, and leave the Fermi level within 0.5 eV of the overlap. At 300, 600 and 900 K it is still rising at one of those limits. At 300, 600 and 900 K its coefficient is under 100 μV/K in size, so the carriers' own conduction of heat would leave a poor thermoelectric."]}, "run_times": {"this_property": ["r²SCAN+SOC single point with band energies, 6 runs (2 atoms, 13×13×13 k-mesh): from 16 s (bands at 32 k-points) to 27 s (bands at 133 k-points) on 4 vCPUs, summing to 2.0 min.", "Gaussian-process model of a hybrid's correction to the bands, 5 runs: 1 to 2 s each on 4 vCPUs (Intel Xeon), summing to 9 s.", "HSE06+SOC single point with band energies, 4 runs (2 atoms, 7×7×7 k-mesh, light settings): from 79 s to 3.9 min (both of those: bands at 20 k-points) on 16 vCPUs, summing to 8.9 min.", "BoltzTraP2, band interpolation and Boltzmann transport (2 atoms, 8 bands, 383 irreducible k-points): 18 s on 4 vCPUs (Intel Xeon).", "BoltzTraP2, band interpolation and search for valleys (2 atoms, 8 bands, 383 irreducible k-points): 12 s on 4 vCPUs (Intel Xeon).", "Together these used 2.6 vCPU-hours."]}}